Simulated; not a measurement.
{"material": "amorphous SiO₂/largely crystalline HfO₂ with an oxide layer of 75% Ta and 25% Be", "family": "dipole layers between amorphous silica and largely crystalline hafnia", "design": {"dopant": "Ta", "codopant": "Be", "share": 25}, "added_cations_1e14_per_cm2": {"Be": 1.81, "Ta": 5.44}, "method": "Learned potentials made this structure. NEP89 quenched the two films, and PET-MAD relaxed them, and then, with every mass set to 25 u, melted the middle of the stack at 5000 K, held it at 3200 K for 4.5 ps, cooled it to 1400 K in 9 ps and then to 100 K, and relaxed it. r²SCAN at 500 eV (PAW, Γ point, dipole correction) then relaxed it for up to 12 steps, towards 0.12 eV/Å. Atoms tagged 0 stayed where the potentials put them, and those tagged 2 moved as one body. The undoped stacks' and crystalline oxides' values were calculated beforehand in the DFT code, with the same PAW files. A threshold shift is the vacuum step of a blank, which is the same stack with a layer of HfO₂, less this stack's.", "check_against_measurements": "This method missed its check: for six elements, differences between mean shifts were 0.32 V off, where 0.25 was allowed and predicting no change gives 0.44. That supports a large change's direction, and not its size. The other quantities are unchecked. No measured shift was compared for Be.", "limits": "There is no silicon channel, gate metal or fixed charge, and the layer was put at the interface by hand. The potentials have no explicit long-range electrostatics. PET-MAD's energies favour large dipoles more than r²SCAN's do, so it probably exaggerates differences between layers. The slab's free faces can set its gap. The melt's height is fixed by an assumed volume for each oxide, which the added thickness mostly repeats.", "note": "This is one small glass. Its step scatters from glass to glass by 0.6 to 1.2 V, depending on the layer, so only the mean of many is a prediction. A state's shares are as the DFT code divides it among the atoms, and another division would give other shares.", "zero_of_the_shifts": "The blank only adds HfO₂ to HfO₂, which should shift nothing, yet its vacuum step lies 0.26 ± 0.05 V from that of the stack with no layer, for an unknown cause. So the zero of these shifts is unsure by about that much, and those from the blank were mostly more negative than the measured ones. This layer's mean shift is negative from the blank and positive from the stack with no layer, so the calculation doesn't show which way it moves a threshold.", "threshold_shift_of_all_cells_V": {"mean": -0.051, "standard_error": 0.069, "cells": 128, "mean_from_the_stack_with_no_layer": 0.214}, "r2SCAN": {"vacuum_step_hafnia_less_silica_eV": -0.639, "slab_gap_eV": 3.689, "highest_filled_state_shares": {"O": 0.95, "Si": 0.0, "Hf": 0.05, "Be": 0.0, "Ta": 0.0}, "lowest_empty_state_shares": {"O": 0.36, "Si": 0.02, "Hf": 0.04, "Be": 0.0, "Ta": 0.58}, "threshold_shift_V": -0.109, "largest_force_left_eV_per_angstrom": 0.091, "dopants": {"Be": {"effective_coordination_number": 2.49, "oxygen_bond_angstrom": 1.483, "share_of_its_oxygens_on_Si": 0.4, "share_of_its_oxygens_on_Hf": 0.6}, "Ta": {"effective_coordination_number": 4.75, "oxygen_bond_angstrom": 1.919, "share_of_its_oxygens_on_Si": 0.28, "share_of_its_oxygens_on_Hf": 0.68}}, "Si_O_Si_bridges": 42, "oxygens_on_one_Si": 12, "O_O_bonds": 0}, "structure_from_the_learned_potentials": {"cell_angstrom": [10.5, 10.5, 29.0], "elements": "O Si Si O Si Si O O O O O O O O Si Si O Si O O Si O Si O O O O O O O O O Si Si Si Si O Si O O O O O O O O O Si Si Si O O Si O Si Si Si O O Si O Si O O O O O O O O Si O O O O Hf O Hf Hf O O Hf O O Hf O O O O O O O O O Hf O O O O Hf Hf O Hf Hf Hf O O Hf O Hf O O Hf Hf Hf O Hf O Hf Hf O Hf O O O O O O O O O O O O Hf O O Hf O O Hf Hf O O O O O O O Be Be Ta O O O O O Ta O Ta O O Ta O O O Ta O Ta", "tags": "0011110101001001111010101000011110000011100111111000010001011110000010012121122121112112222211121212122112222122222112121111111221211112222112121111111111111111111111111", "positions_angstrom": [[3.792, 8.636, 7.669], [7.759, 6.128, 5.936], [9.76, 1.389, 9.56], [4.953, 9.95, 12.133], [10.47, 8.812, 8.956], [1.443, 8.098, 11.619], [2.529, 9.743, 5.74], [6.817, 6.716, 11.544], [0.84, 8.974, 7.543], [9.565, 7.437, 8.951], [9.82, 1.981, 8.071], [0.315, 0.647, 6.051], [1.002, 8.591, 10.17], [5.934, 2.507, 5.645], [5.158, 8.145, 8.41], [6.418, 0.154, 11.854], [6.694, 1.117, 13.121], [3.185, 1.144, 9.039], [9.931, 9.628, 17.824], [5.305, 6.587, 8.028], [0.792, 2.677, 11.87], [7.894, 6.068, 7.547], [6.487, 5.447, 12.461], [7.062, 10.428, 5.6], [6.464, 3.213, 9.526], [6.581, 5.103, 5.488], [7.075, 1.338, 7.798], [5.059, 8.904, 5.362], [7.426, 7.683, 5.527], [5.067, 8.504, 9.976], [3.046, 8.259, 11.649], [6.279, 0.777, 10.354], [7.786, 3.649, 10.371], [0.003, 4.905, 6.075], [1.467, 10.311, 6.824], [2.9, 5.617, 5.869], [6.392, 8.9, 7.668], [5.436, 4.038, 5.953], [0.888, 6.636, 11.957], [3.969, 4.922, 9.842], [8.615, 2.223, 10.388], [0.161, 3.307, 5.922], [8.515, 2.015, 5.749], [7.343, 4.191, 11.835], [0.837, 1.557, 13.063], [0.52, 1.827, 10.531], [2.173, 3.609, 11.746], [8.184, 6.623, 14.78], [6.095, 1.69, 9.035], [7.073, 1.446, 6.179], [10.377, 5.223, 7.674], [4.625, 1.343, 8.377], [3.629, 8.592, 6.033], [8.704, 4.844, 9.7], [6.535, 8.962, 6.028], [9.963, 1.967, 6.451], [4.356, 5.309, 8.293], [2.807, 2.628, 9.517], [9.2, 5.596, 5.354], [3.493, 3.557, 10.615], [3.221, 10.487, 10.177], [4.042, 9.329, 10.969], [9.716, 10.248, 9.354], [1.372, 5.433, 5.401], [4.016, 4.548, 5.282], [2.956, 5.472, 7.494], [5.168, 4.098, 7.568], [2.117, 0.875, 7.898], [10.309, 3.842, 12.469], [3.246, 7.139, 5.461], [9.157, 5.873, 8.526], [4.95, 5.132, 12.719], [4.506, 7.422, 23.718], [0.45, 5.017, 15.264], [1.008, 10.237, 23.673], [4.93, 2.394, 18.46], [4.495, 9.03, 20.042], [1.008, 3.617, 22.183], [4.508, 8.868, 22.196], [5.982, 4.118, 17.805], [6.26, 5.032, 21.702], [2.829, 5.189, 19.572], [8.078, 9.51, 20.055], [6.612, 3.272, 15.116], [4.507, 3.616, 22.186], [2.926, 1.878, 18.07], [8.068, 5.692, 16.128], [6.26, 10.282, 21.712], [1.007, 4.982, 23.658], [8.005, 10.236, 23.673], [8.01, 4.983, 23.658], [2.758, 5.03, 21.702], [7.722, 3.616, 20.042], [6.19, 9.072, 17.942], [0.697, 2.719, 18.4], [8.005, 2.178, 23.714], [2.332, 5.362, 13.744], [8.005, 7.423, 23.717], [4.553, 0.993, 19.823], [6.256, 6.278, 23.288], [2.768, 0.038, 19.564], [4.505, 2.176, 23.716], [1.008, 8.87, 22.199], [1.036, 8.063, 17.961], [3.768, 3.708, 13.456], [2.758, 2.502, 21.901], [9.758, 7.756, 21.907], [8.007, 8.869, 22.197], [9.756, 10.282, 21.717], [6.004, 5.136, 16.064], [6.256, 7.755, 21.905], [2.757, 10.283, 21.714], [9.756, 6.277, 23.288], [9.756, 1.035, 23.297], [2.757, 6.278, 23.288], [7.769, 6.262, 18.851], [4.432, 7.891, 18.242], [1.007, 2.178, 23.713], [6.367, 5.107, 19.61], [6.257, 1.031, 23.295], [9.816, 7.446, 16.731], [8.424, 9.396, 16.408], [0.125, 6.579, 18.974], [1.029, 9.12, 19.934], [2.061, 7.017, 16.321], [4.268, 1.842, 14.221], [9.371, 1.778, 18.896], [9.756, 2.503, 21.903], [4.511, 10.234, 23.67], [5.191, 6.738, 16.798], [4.508, 4.982, 23.659], [2.364, 4.473, 17.61], [9.434, 6.504, 13.77], [1.309, 3.876, 19.977], [6.237, 10.191, 19.572], [9.758, 5.03, 21.701], [6.255, 2.503, 21.902], [8.006, 3.618, 22.184], [2.758, 7.756, 21.906], [4.453, 3.818, 19.936], [9.892, 10.454, 19.642], [2.757, 1.033, 23.296], [4.791, 6.329, 19.531], [1.007, 7.423, 23.717], [2.357, 3.147, 15.058], [2.356, 10.472, 15.047], [4.81, 1.559, 16.558], [1.1, 1.147, 19.72], [9.88, 4.155, 17.773], [7.993, 2.393, 19.162], [7.099, 8.113, 11.499], [6.091, 1.567, 14.91], [2.834, 9.374, 17.902], [6.932, 5.835, 14.025], [4.183, 4.742, 15.317], [7.264, 0.412, 15.877], [0.869, 9.119, 12.786], [0.792, 10.46, 14.058], [4.474, 2.873, 11.651], [2.289, 5.257, 15.858], [2.586, 7.018, 18.851], [0.994, 1.662, 16.624], [2.792, 1.624, 16.042], [6.769, 1.496, 18.744], [7.509, 9.47, 11.756], [9.836, 10.084, 15.064], [9.306, 5.919, 17.837], [7.744, 8.126, 15.077], [0.438, 5.399, 13.379]]}, "structure_after_r2SCAN": {"cell_angstrom": [10.5, 10.5, 29.0], "elements": "O Si Si O Si Si O O O O O O O O Si Si O Si O O Si O Si O O O O O O O O O Si Si Si Si O Si O O O O O O O O O Si Si Si O O Si O Si Si Si O O Si O Si O O O O O O O O Si O O O O Hf O Hf Hf O O Hf O O Hf O O O O O O O O O Hf O O O O Hf Hf O Hf Hf Hf O O Hf O Hf O O Hf Hf Hf O Hf O Hf Hf O Hf O O O O O O O O O O O O Hf O O Hf O O Hf Hf O O O O O O O Be Be Ta O O O O O Ta O Ta O O Ta O O O Ta O Ta", "tags": "0011110101001001111010101000011110000011100111111000010001011110000010012121122121112112222211121212122112222122222112121111111221211112222112121111111111111111111111111", "positions_angstrom": [[3.792, 8.636, 7.669], [7.759, 6.128, 5.936], [9.798, 1.36, 9.552], [5.091, 9.956, 12.124], [10.506, 8.79, 8.969], [1.566, 8.054, 11.59], [2.529, 9.743, 5.74], [7.07, 6.679, 11.4], [0.84, 8.974, 7.543], [9.575, 7.429, 8.968], [9.82, 1.981, 8.071], [0.315, 0.647, 6.051], [1.061, 8.564, 10.159], [5.934, 2.507, 5.645], [5.158, 8.145, 8.41], [6.557, 0.123, 11.773], [6.949, 1.12, 12.969], [3.188, 1.158, 9.042], [10.406, 9.614, 17.727], [5.305, 6.587, 8.028], [0.869, 2.63, 11.864], [7.894, 6.068, 7.547], [6.754, 5.47, 12.402], [7.062, 10.428, 5.6], [6.498, 3.205, 9.533], [6.581, 5.103, 5.488], [7.075, 1.338, 7.798], [5.059, 8.904, 5.362], [7.426, 7.683, 5.527], [5.104, 8.531, 9.954], [3.158, 8.284, 11.626], [6.319, 0.731, 10.289], [7.853, 3.602, 10.349], [0.003, 4.905, 6.075], [1.467, 10.311, 6.824], [2.9, 5.617, 5.869], [6.392, 8.9, 7.668], [5.436, 4.038, 5.953], [1.152, 6.526, 11.834], [3.962, 4.961, 9.837], [8.642, 2.165, 10.37], [0.161, 3.307, 5.922], [8.515, 2.015, 5.749], [7.525, 4.146, 11.832], [1.108, 1.497, 12.997], [0.557, 1.809, 10.51], [2.175, 3.662, 11.688], [8.573, 6.673, 14.663], [6.099, 1.693, 9.027], [7.073, 1.446, 6.179], [10.377, 5.223, 7.674], [4.625, 1.343, 8.377], [3.629, 8.592, 6.033], [8.743, 4.797, 9.659], [6.535, 8.962, 6.028], [9.963, 1.967, 6.451], [4.356, 5.309, 8.293], [2.807, 2.657, 9.472], [9.2, 5.596, 5.354], [3.468, 3.593, 10.579], [3.272, 10.534, 10.214], [4.136, 9.373, 10.973], [9.758, 10.225, 9.35], [1.372, 5.433, 5.401], [4.016, 4.548, 5.282], [2.956, 5.472, 7.494], [5.168, 4.098, 7.568], [2.117, 0.875, 7.898], [10.392, 3.752, 12.532], [3.246, 7.139, 5.461], [9.157, 5.873, 8.526], [5.233, 5.14, 12.679], [5.138, 7.474, 23.564], [0.81, 5.077, 15.2], [1.64, 10.289, 23.52], [5.486, 2.421, 18.308], [5.17, 9.054, 19.845], [1.64, 3.669, 22.03], [5.14, 8.92, 22.042], [6.482, 4.171, 17.652], [6.892, 5.084, 21.548], [3.418, 5.232, 19.438], [8.679, 9.564, 19.936], [7.004, 3.316, 14.951], [5.139, 3.668, 22.032], [3.475, 1.934, 17.948], [8.492, 5.714, 15.989], [6.892, 10.334, 21.558], [1.639, 5.034, 23.504], [8.637, 10.288, 23.519], [8.642, 5.035, 23.505], [3.39, 5.083, 21.549], [8.3, 3.668, 19.861], [6.989, 9.145, 17.728], [1.241, 2.794, 18.305], [8.637, 2.23, 23.56], [2.661, 5.338, 13.648], [8.637, 7.475, 23.563], [5.147, 1.013, 19.66], [6.888, 6.33, 23.134], [3.335, 0.105, 19.415], [5.137, 2.228, 23.563], [1.64, 8.922, 22.045], [1.52, 8.116, 17.802], [4.07, 3.708, 13.414], [3.39, 2.554, 21.747], [10.39, 7.808, 21.753], [8.639, 8.922, 22.043], [10.388, 10.334, 21.563], [6.416, 5.173, 15.916], [6.888, 7.807, 21.752], [3.389, 10.335, 21.56], [10.389, 6.329, 23.135], [10.388, 1.087, 23.144], [3.389, 6.33, 23.134], [8.302, 6.333, 18.695], [4.934, 7.912, 18.116], [1.639, 2.231, 23.559], [6.941, 5.14, 19.461], [6.889, 1.083, 23.141], [10.29, 7.483, 16.558], [8.712, 9.382, 16.442], [0.642, 6.628, 18.786], [1.635, 9.175, 19.766], [2.516, 7.066, 16.186], [4.62, 1.868, 14.164], [9.939, 1.819, 18.789], [10.388, 2.555, 21.749], [5.143, 10.286, 23.516], [5.702, 6.825, 16.645], [5.14, 5.034, 23.505], [2.815, 4.527, 17.507], [9.792, 6.482, 13.634], [1.899, 3.934, 19.864], [6.864, 10.242, 19.424], [10.39, 5.083, 21.547], [6.887, 2.555, 21.748], [8.638, 3.67, 22.03], [3.39, 7.809, 21.752], [5.046, 3.844, 19.794], [10.486, 10.502, 19.502], [3.389, 1.085, 23.142], [5.34, 6.352, 19.371], [1.639, 7.475, 23.564], [2.721, 3.157, 15.014], [2.719, 10.468, 14.945], [5.292, 1.513, 16.438], [1.684, 1.207, 19.604], [10.389, 4.186, 17.659], [8.569, 2.452, 18.981], [7.371, 8.074, 11.414], [6.51, 1.592, 14.799], [3.415, 9.434, 17.748], [7.269, 5.934, 13.919], [4.558, 4.787, 15.245], [7.72, 0.464, 15.688], [0.984, 8.999, 12.794], [1.098, 10.406, 14.02], [4.498, 2.894, 11.558], [2.67, 5.291, 15.754], [3.139, 7.062, 18.684], [1.487, 1.643, 16.593], [3.248, 1.594, 15.928], [7.348, 1.547, 18.572], [7.658, 9.458, 11.628], [10.2, 10.17, 15.088], [9.812, 5.954, 17.652], [8.166, 8.176, 14.984], [0.75, 5.307, 13.282]]}, "run_times": ["melt and quench of 2 cells with the learned potential PET-MAD, 64 runs (169 atoms): 2,091 to 5,476 s each on 4 vCPUs (AMD EPYC, Intel Xeon).", "r²SCAN relaxation, 128 runs (169 atoms): 141 to 1,250 s each on 16 vCPUs (AMD EPYC, Intel Xeon).", "HSE06 single point, 4 runs (169 atoms): 439 to 1,078 s each on 16 vCPUs (AMD EPYC, Intel Xeon)."]}